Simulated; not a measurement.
{"material": "amorphous Nb₀.₅Sc₀.₅O₁.₂₂N₀.₅₂ on GaN", "family": "amorphous insulators on GaN and silicon carbide", "design": {"channel": "GaN", "host": "Sc", "guest": "Nb", "share": 0.5, "nitrogen": 0.3}, "what": "one periodic stack of amorphous Nb₀.₅Sc₀.₅O₁.₂₂N₀.₅₂ and GaN(0001), with two interfaces", "formula": "Ga120Nb21Sc21H18N144O57", "method": "Quenched from the melt with the learned potential PET-MAD, and partly relaxed in r²SCAN with the channel's inner planes held. The barriers use this stack's line-up, HSE06 edges for the channel, and dielectric-dependent PBE0 edges for the vibrating glass. The channel is two mirrored halves, whose backs are capped with hydrogen and face each other across a gap.", "check_against_measurements": {"summary": "Barriers for holes were compared with 18 photoemission values from three groups, mostly of simple oxides on GaN. A change of insulator within one group's values was 0.63 eV off, against 1.03 eV for predicting no change, but among the metal oxides alone it was hardly better than predicting no change. Barriers for electrons failed the same check (1.6 eV off, no better than no change), and oxynitrides, the interface's own dipole and the other properties are unchecked.", "properties": {"barrier for holes": {"bar": "missed, with an error in a change of 0.63 eV, where 0.5 was allowed and predicting no change gives 1.03", "least_change_taken_as_resolved": "0.65 eV"}}, "failed": {"barrier for electrons": "an error in a change of 1.63 eV, against a bar of 0.50 and 1.60 for predicting no change"}}, "caveats": ["The hybrid's gaps of these glasses can miss those of real films by about 2 eV either way. Silica's is 9.9 eV against a measured 8.9 (Afanas'ev and Stesmans, 2000), and MgO's barriers on GaN are 2.3 eV for holes and 0.1 for electrons, against a measured 1.2 and 2.8 (Supardan and colleagues, 2019)."], "caution": "Some of these results are doubtful; see the notes after them.", "quench_ps": 13.8, "barriers_ev": {"electrons": 0.529, "holes": -0.022}, "r2scan_gap_at_one_k_point_ev": 2.159, "largest_force_left_ev_angstrom": 0.474, "structure_from_learned_potential": {"lattice_angstrom": [[9.567, 5.524, 0.0], [-9.567, 5.524, 0.0], [0.0, 0.0, 46.774]], "sites_fractional": [["Ga", 0.0004, 0.5098, 0.5979], ["Ga", 0.1673, 0.8446, 0.6022], ["Ga", 0.0054, 0.016, 0.6], ["Ga", 0.1682, 0.346, 0.5986], ["Ga", 0.3363, 0.6781, 0.5974], ["Ga", 0.3341, 0.182, 0.6006], ["Ga", 0.5029, 0.5113, 0.6002], ["Ga", 0.6681, 0.8449, 0.5995], ["Ga", 0.5008, 0.0133, 0.5995], ["Ga", 0.6666, 0.3449, 0.5995], ["Ga", 0.8373, 0.6816, 0.601], ["Ga", 0.831, 0.1798, 0.5985], ["N", 0.1689, 0.6791, 0.586], ["N", 0.3328, 0.0115, 0.5874], ["N", 0.1686, 0.1793, 0.5853], ["N", 0.3378, 0.5113, 0.5856], ["N", 0.5024, 0.8457, 0.586], ["N", 0.501, 0.3448, 0.5856], ["N", 0.6698, 0.6782, 0.5867], ["N", 0.8347, 0.0111, 0.5866], ["N", 0.6647, 0.1776, 0.5851], ["N", 0.8341, 0.5128, 0.5865], ["N", 0.0015, 0.8454, 0.5865], ["N", 0.9998, 0.3424, 0.5852], ["Ga", 0.1669, 0.6689, 0.5442], ["Ga", 0.3327, 0.0013, 0.545], ["Ga", 0.1671, 0.1677, 0.5441], ["Ga", 0.3345, 0.5009, 0.544], ["Ga", 0.5009, 0.8353, 0.544], ["Ga", 0.4998, 0.3344, 0.5443], ["Ga", 0.6674, 0.6677, 0.5446], ["Ga", 0.834, 0.0012, 0.5445], ["Ga", 0.6662, 0.1679, 0.5438], ["Ga", 0.8329, 0.5016, 0.5444], ["Ga", 0.0002, 0.8346, 0.5448], ["Ga", 1.0, 0.334, 0.5438], ["N", 0.0, 0.5, 0.5306], ["N", 0.1667, 0.8333, 0.5306], ["N", 0.0, 0.0, 0.5306], ["N", 0.1667, 0.3333, 0.5306], ["N", 0.3333, 0.6667, 0.5306], ["N", 0.3333, 0.1667, 0.5306], ["N", 0.5, 0.5, 0.5306], ["N", 0.6667, 0.8333, 0.5306], ["N", 0.5, 0.0, 0.5306], ["N", 0.6667, 0.3333, 0.5306], ["N", 0.8333, 0.6667, 0.5306], ["N", 0.8333, 0.1667, 0.5306], ["Ga", 0.0, 0.5, 0.4888], ["Ga", 0.1667, 0.8333, 0.4888], ["Ga", 0.0, 0.0, 0.4888], ["Ga", 0.1667, 0.3333, 0.4888], ["Ga", 0.3333, 0.6667, 0.4888], ["Ga", 0.3333, 0.1667, 0.4888], ["Ga", 0.5, 0.5, 0.4888], ["Ga", 0.6667, 0.8333, 0.4888], ["Ga", 0.5, 0.0, 0.4888], ["Ga", 0.6667, 0.3333, 0.4888], ["Ga", 0.8333, 0.6667, 0.4888], ["Ga", 0.8333, 0.1667, 0.4888], ["N", 0.1667, 0.6667, 0.4751], ["N", 0.3333, 1.0, 0.4751], ["N", 0.1667, 0.1667, 0.4751], ["N", 0.3333, 0.5, 0.4751], ["N", 0.5, 0.8333, 0.4751], ["N", 0.5, 0.3333, 0.4751], ["N", 0.6667, 0.6667, 0.4751], ["N", 0.8333, 1.0, 0.4751], ["N", 0.6667, 0.1667, 0.4751], ["N", 0.8333, 0.5, 0.4751], ["N", 0.0, 0.8333, 0.4751], ["N", 1.0, 0.3333, 0.4751], ["Ga", 0.1667, 0.6667, 0.4333], ["Ga", 0.3333, 1.0, 0.4333], ["Ga", 0.1667, 0.1667, 0.4333], ["Ga", 0.3333, 0.5, 0.4333], ["Ga", 0.5, 0.8333, 0.4333], ["Ga", 0.5, 0.3333, 0.4333], ["Ga", 0.6667, 0.6667, 0.4333], ["Ga", 0.8333, 1.0, 0.4333], ["Ga", 0.6667, 0.1667, 0.4333], ["Ga", 0.8333, 0.5, 0.4333], ["Ga", 0.0, 0.8333, 0.4333], ["Ga", 1.0, 0.3333, 0.4333], ["N", 0.0, 0.5, 0.4196], ["N", 0.1667, 0.8333, 0.4196], ["N", 0.0, 0.0, 0.4196], ["N", 0.1667, 0.3333, 0.4196], ["N", 0.3333, 0.6667, 0.4196], ["N", 0.3333, 0.1667, 0.4196], ["N", 0.5, 0.5, 0.4196], ["N", 0.6667, 0.8333, 0.4196], ["N", 0.5, 0.0, 0.4196], ["N", 0.6667, 0.3333, 0.4196], ["N", 0.8333, 0.6667, 0.4196], ["N", 0.8333, 0.1667, 0.4196], ["Ga", 0.0, 0.5, 0.3777], ["Ga", 0.1667, 0.8333, 0.3777], ["Ga", 0.0, 0.0, 0.3777], ["Ga", 0.1667, 0.3333, 0.3777], ["Ga", 0.3333, 0.6667, 0.3777], ["Ga", 0.3333, 0.1667, 0.3777], ["Ga", 0.5, 0.5, 0.3777], ["Ga", 0.6667, 0.8333, 0.3777], ["Ga", 0.5, 0.0, 0.3777], ["Ga", 0.6667, 0.3333, 0.3777], ["Ga", 0.8333, 0.6667, 0.3777], ["Ga", 0.8333, 0.1667, 0.3777], ["N", 0.1667, 0.6667, 0.3641], ["N", 0.3333, 1.0, 0.3641], ["N", 0.1667, 0.1667, 0.3641], ["N", 0.3333, 0.5, 0.3641], ["N", 0.5, 0.8333, 0.3641], ["N", 0.5, 0.3333, 0.3641], ["N", 0.6667, 0.6667, 0.3641], ["N", 0.8333, 1.0, 0.3641], ["N", 0.6667, 0.1667, 0.3641], ["N", 0.8333, 0.5, 0.3641], ["N", 0.0, 0.8333, 0.3641], ["N", 1.0, 0.3333, 0.3641], ["H", 0.3333, 1.0, 0.3423], ["H", 0.1667, 0.1667, 0.3423], ["H", 0.3333, 0.5, 0.3423], ["H", 0.5, 0.8333, 0.3423], ["H", 0.6667, 0.6667, 0.3423], ["H", 0.6667, 0.1667, 0.3423], ["H", 0.8333, 0.5, 0.3423], ["H", 0.0, 0.8333, 0.3423], ["H", 1.0, 0.3333, 0.3423], ["Ga", 0.9993, 0.4904, 0.9999], ["Ga", 0.1697, 0.8322, 0.9991], ["Ga", 0.9982, 0.9925, 0.0004], ["Ga", 0.1663, 0.3305, 0.0017], ["Ga", 0.3338, 0.6645, 0.0004], ["Ga", 0.3285, 0.1626, 0.9986], ["Ga", 0.4986, 0.4942, 0.9993], ["Ga", 0.6706, 0.8291, 0.0002], ["Ga", 0.5011, 0.9945, 0.0027], ["Ga", 0.664, 0.3259, 0.0002], ["Ga", 0.8342, 0.6577, 0.0002], ["Ga", 0.8338, 0.1618, 0.0], ["N", 0.1652, 0.6631, 0.0126], ["N", 0.3334, 0.9991, 0.0134], ["N", 0.1635, 0.1608, 0.0137], ["N", 0.334, 0.4981, 0.014], ["N", 0.5037, 0.8282, 0.0146], ["N", 0.4969, 0.3273, 0.0129], ["N", 0.668, 0.6608, 0.0133], ["N", 0.8334, 0.9948, 0.0135], ["N", 0.6678, 0.1627, 0.0143], ["N", 0.8321, 0.4921, 0.0137], ["N", 0.0013, 0.8264, 0.0133], ["N", 0.9983, 0.3268, 0.0149], ["Ga", 0.1663, 0.6663, 0.0551], ["Ga", 0.3329, 0.0003, 0.0554], ["Ga", 0.1665, 0.1659, 0.0555], ["Ga", 0.3338, 0.5, 0.0556], ["Ga", 0.5008, 0.8324, 0.056], ["Ga", 0.4994, 0.3325, 0.0551], ["Ga", 0.6668, 0.6658, 0.0553], ["Ga", 0.8333, 0.9995, 0.0555], ["Ga", 0.6675, 0.1668, 0.0558], ["Ga", 0.8333, 0.4989, 0.0554], ["Ga", 0.0004, 0.8322, 0.0554], ["Ga", 0.9996, 0.3325, 0.056], ["N", 0.0, 0.5, 0.0692], ["N", 0.1667, 0.8333, 0.0692], ["N", 0.0, 0.0, 0.0692], ["N", 0.1667, 0.3333, 0.0692], ["N", 0.3333, 0.6667, 0.0692], ["N", 0.3333, 0.1667, 0.0692], ["N", 0.5, 0.5, 0.0692], ["N", 0.6667, 0.8333, 0.0692], ["N", 0.5, 0.0, 0.0692], ["N", 0.6667, 0.3333, 0.0692], ["N", 0.8333, 0.6667, 0.0692], ["N", 0.8333, 0.1667, 0.0692], ["Ga", 0.0, 0.5, 0.1111], ["Ga", 0.1667, 0.8333, 0.1111], ["Ga", 0.0, 0.0, 0.1111], ["Ga", 0.1667, 0.3333, 0.1111], ["Ga", 0.3333, 0.6667, 0.1111], ["Ga", 0.3333, 0.1667, 0.1111], ["Ga", 0.5, 0.5, 0.1111], ["Ga", 0.6667, 0.8333, 0.1111], ["Ga", 0.5, 0.0, 0.1111], ["Ga", 0.6667, 0.3333, 0.1111], ["Ga", 0.8333, 0.6667, 0.1111], ["Ga", 0.8333, 0.1667, 0.1111], ["N", 0.1667, 0.6667, 0.1247], ["N", 0.3333, 1.0, 0.1247], ["N", 0.1667, 0.1667, 0.1247], ["N", 0.3333, 0.5, 0.1247], ["N", 0.5, 0.8333, 0.1247], ["N", 0.5, 0.3333, 0.1247], ["N", 0.6667, 0.6667, 0.1247], ["N", 0.8333, 1.0, 0.1247], ["N", 0.6667, 0.1667, 0.1247], ["N", 0.8333, 0.5, 0.1247], ["N", 0.0, 0.8333, 0.1247], ["N", 1.0, 0.3333, 0.1247], ["Ga", 0.1667, 0.6667, 0.1666], ["Ga", 0.3333, 1.0, 0.1666], ["Ga", 0.1667, 0.1667, 0.1666], ["Ga", 0.3333, 0.5, 0.1666], ["Ga", 0.5, 0.8333, 0.1666], ["Ga", 0.5, 0.3333, 0.1666], ["Ga", 0.6667, 0.6667, 0.1666], ["Ga", 0.8333, 1.0, 0.1666], ["Ga", 0.6667, 0.1667, 0.1666], ["Ga", 0.8333, 0.5, 0.1666], ["Ga", 0.0, 0.8333, 0.1666], ["Ga", 1.0, 0.3333, 0.1666], ["N", 0.0, 0.5, 0.1803], ["N", 0.1667, 0.8333, 0.1803], ["N", 0.0, 0.0, 0.1803], ["N", 0.1667, 0.3333, 0.1803], ["N", 0.3333, 0.6667, 0.1803], ["N", 0.3333, 0.1667, 0.1803], ["N", 0.5, 0.5, 0.1803], ["N", 0.6667, 0.8333, 0.1803], ["N", 0.5, 0.0, 0.1803], ["N", 0.6667, 0.3333, 0.1803], ["N", 0.8333, 0.6667, 0.1803], ["N", 0.8333, 0.1667, 0.1803], ["Ga", 0.0, 0.5, 0.2221], ["Ga", 0.1667, 0.8333, 0.2221], ["Ga", 0.0, 0.0, 0.2221], ["Ga", 0.1667, 0.3333, 0.2221], ["Ga", 0.3333, 0.6667, 0.2221], ["Ga", 0.3333, 0.1667, 0.2221], ["Ga", 0.5, 0.5, 0.2221], ["Ga", 0.6667, 0.8333, 0.2221], ["Ga", 0.5, 0.0, 0.2221], ["Ga", 0.6667, 0.3333, 0.2221], ["Ga", 0.8333, 0.6667, 0.2221], ["Ga", 0.8333, 0.1667, 0.2221], ["N", 0.1667, 0.6667, 0.2358], ["N", 0.3333, 1.0, 0.2358], ["N", 0.1667, 0.1667, 0.2358], ["N", 0.3333, 0.5, 0.2358], ["N", 0.5, 0.8333, 0.2358], ["N", 0.5, 0.3333, 0.2358], ["N", 0.6667, 0.6667, 0.2358], ["N", 0.8333, 1.0, 0.2358], ["N", 0.6667, 0.1667, 0.2358], ["N", 0.8333, 0.5, 0.2358], ["N", 0.0, 0.8333, 0.2358], ["N", 1.0, 0.3333, 0.2358], ["H", 0.3333, 1.0, 0.2576], ["H", 0.1667, 0.1667, 0.2576], ["H", 0.3333, 0.5, 0.2576], ["H", 0.5, 0.8333, 0.2576], ["H", 0.6667, 0.6667, 0.2576], ["H", 0.6667, 0.1667, 0.2576], ["H", 0.8333, 0.5, 0.2576], ["H", 0.0, 0.8333, 0.2576], ["H", 1.0, 0.3333, 0.2576], ["O", 0.9888, 0.9568, 0.9613], ["O", 0.8437, 0.703, 0.6423], ["Sc", 0.5942, 0.7066, 0.8746], ["O", 0.3746, 0.2616, 0.8557], ["N", 0.8284, 0.8958, 0.6897], ["Sc", 0.3238, 0.1637, 0.7138], ["Nb", 0.9805, 0.1374, 0.8313], ["O", 0.3364, 0.3975, 0.9016], ["N", 0.1923, 0.6798, 0.738], ["O", 0.9338, 0.7164, 0.8552], ["Sc", 0.8485, 0.7848, 0.936], ["N", 0.5417, 0.7358, 0.6981], ["O", 0.4111, 0.5985, 0.8527], ["N", 0.2874, 0.1168, 0.9021], ["Sc", 0.8426, 0.0536, 0.6605], ["Sc", 0.4255, 0.3292, 0.9306], ["Nb", 0.1004, 0.4504, 0.8213], ["Nb", 0.7137, 0.9172, 0.7162], ["O", 0.1515, 0.3348, 0.9628], ["O", 0.8018, 0.1839, 0.6375], ["O", 0.0473, 0.5668, 0.6874], ["O", 0.8272, 0.1516, 0.9603], ["O", 0.078, 0.0703, 0.8524], ["O", 0.2986, 0.1675, 0.9589], ["O", 0.5789, 0.3239, 0.8065], ["N", 0.3435, 0.999, 0.7908], ["Nb", 0.5213, 0.3736, 0.6634], ["N", 0.62, 0.4529, 0.75], ["Sc", 0.6557, 0.145, 0.94], ["N", 0.8245, 0.3506, 0.7393], ["O", 0.8124, 0.9798, 0.8164], ["N", 0.5187, 0.215, 0.6884], ["Sc", 0.6767, 0.7019, 0.6658], ["O", 0.6889, 0.7871, 0.7492], ["Nb", 0.1669, 0.2272, 0.6641], ["N", 0.1408, 0.8609, 0.6419], ["O", 0.7229, 0.6632, 0.9023], ["O", 0.5719, 0.3137, 0.9045], ["O", 0.6635, 0.8537, 0.6399], ["Sc", 0.8909, 0.2541, 0.7697], ["O", 0.3955, 0.5551, 0.7436], ["Nb", 0.7832, 0.5741, 0.8711], ["O", 0.5127, 0.8762, 0.8176], ["Sc", 0.4328, 0.4439, 0.8356], ["Nb", 0.1811, 0.5375, 0.6576], ["Nb", 0.5004, 0.6617, 0.9446], ["N", 0.3642, 0.7016, 0.9599], ["O", 0.2542, 0.9535, 0.7259], ["N", 0.5408, 0.1059, 0.8476], ["O", 0.4608, 0.6818, 0.9067], ["Sc", 0.8389, 0.468, 0.9397], ["N", 0.511, 0.1805, 0.7451], ["O", 0.3384, 0.6879, 0.6382], ["Sc", 0.4992, 0.8567, 0.6638], ["Sc", 0.0988, 0.7564, 0.8819], ["O", 0.1032, 0.5561, 0.8555], ["O", 0.2564, 0.8779, 0.854], ["O", 0.5293, 0.534, 0.6402], ["O", 0.9257, 0.4057, 0.804], ["Nb", 0.0115, 0.2909, 0.9361], ["O", 0.7973, 0.058, 0.7476], ["N", 0.0671, 0.1533, 0.9146], ["O", 0.6609, 0.312, 0.9602], ["O", 0.7098, 0.1316, 0.7949], ["Nb", 0.0272, 0.895, 0.6639], ["Sc", 0.5929, 0.6034, 0.7295], ["Nb", 0.3958, 0.9519, 0.8265], ["Sc", 0.2655, 0.55, 0.8841], ["O", 0.0084, 0.5223, 0.6374], ["N", 0.4777, 0.016, 0.9106], ["N", 0.6584, 0.5179, 0.6905], ["N", 0.173, 0.3801, 0.6389], ["O", 0.2128, 0.8651, 0.9586], ["N", 0.1616, 0.3461, 0.8523], ["Sc", 0.6725, 0.9386, 0.7806], ["Sc", 0.7209, 0.2851, 0.8211], ["O", 0.8407, 0.6372, 0.9602], ["O", 0.7765, 0.409, 0.8567], ["N", 0.4863, 0.4955, 0.9585], ["N", 0.0905, 0.42, 0.9075], ["O", 0.9785, 0.7476, 0.6947], ["O", 0.2337, 0.5423, 0.7954], ["Nb", 0.6725, 0.3451, 0.7227], ["O", 0.6814, 0.8043, 0.9587], ["N", 0.6523, 0.3493, 0.6399], ["O", 0.395, 0.4069, 0.7944], ["O", 0.3008, 0.2485, 0.75], ["Nb", 0.211, 0.2356, 0.8772], ["N", 0.6663, 0.0336, 0.6869], ["Sc", 0.2329, 0.3818, 0.7675], ["O", 0.1554, 0.0581, 0.6871], ["Nb", 0.137, 0.0454, 0.9306], ["O", 0.8652, 0.2084, 0.85], ["O", 0.2417, 0.7333, 0.9061], ["O", 0.69, 0.904, 0.8743], ["Nb", 0.377, 0.699, 0.7262], ["O", 0.0326, 0.861, 0.912], ["O", 0.5083, 0.986, 0.9636], ["Nb", 0.4815, 0.3141, 0.7733], ["Sc", 0.8699, 0.5442, 0.6664], ["O", 0.2298, 0.5073, 0.6933], ["O", 0.0099, 0.2225, 0.6839], ["O", 0.6338, 0.5688, 0.8494], ["Nb", 0.3991, 0.9855, 0.7542], ["O", 0.3252, 0.7924, 0.6897], ["N", 0.0191, 0.0528, 0.6406], ["O", 0.3343, 0.2359, 0.6383], ["O", 0.8023, 0.3475, 0.6853], ["Nb", 0.3466, 0.8496, 0.9372], ["Sc", 0.9285, 0.3872, 0.8805], ["Nb", 0.156, 0.7596, 0.7076], ["O", 0.0661, 0.3384, 0.7441], ["Nb", 0.6469, 0.1798, 0.6651], ["O", 0.3351, 0.3216, 0.6879], ["Nb", 0.4622, 0.1419, 0.8857], ["Sc", 0.9931, 0.3773, 0.7098], ["N", 0.0597, 0.2574, 0.7998], ["Sc", 0.6784, 0.0108, 0.8449], ["O", 0.9817, 0.4548, 0.961], ["O", 0.9159, 0.5629, 0.9005], ["O", 0.8208, 0.2845, 0.9157], ["O", 0.5097, 0.021, 0.6397], ["N", 0.4908, 0.8719, 0.7479]]}, "structure_after_r2scan": {"lattice_angstrom": [[9.567, 5.524, 0.0], [-9.567, 5.524, 0.0], [0.0, 0.0, 46.774]], "sites_fractional": [["Ga", 0.0016, 0.5034, 0.5983], ["Ga", 0.1683, 0.8374, 0.6019], ["Ga", 0.0056, 0.0078, 0.6001], ["Ga", 0.1684, 0.3383, 0.5988], ["Ga", 0.3361, 0.6704, 0.5977], ["Ga", 0.3342, 0.1745, 0.6001], ["Ga", 0.5029, 0.5034, 0.6005], ["Ga", 0.6683, 0.8369, 0.5998], ["Ga", 0.5011, 0.0047, 0.5996], ["Ga", 0.6674, 0.3372, 0.6], ["Ga", 0.8378, 0.6735, 0.6011], ["Ga", 0.832, 0.1719, 0.599], ["N", 0.1695, 0.6723, 0.586], ["N", 0.3342, 0.0052, 0.5873], ["N", 0.1687, 0.1725, 0.5853], ["N", 0.338, 0.5045, 0.5858], ["N", 0.5025, 0.8382, 0.5861], ["N", 0.5021, 0.3383, 0.5858], ["N", 0.67, 0.6709, 0.5868], ["N", 0.8349, 0.0041, 0.5866], ["N", 0.6656, 0.1704, 0.5855], ["N", 0.8349, 0.5058, 0.5866], ["N", 0.002, 0.8383, 0.5865], ["N", 1.0, 0.3359, 0.5854], ["Ga", 0.1669, 0.6681, 0.5443], ["Ga", 0.333, 0.0006, 0.5451], ["Ga", 0.1669, 0.1671, 0.5441], ["Ga", 0.3344, 0.5001, 0.5442], ["Ga", 0.5008, 0.8344, 0.5442], ["Ga", 0.5002, 0.3339, 0.5445], ["Ga", 0.6674, 0.667, 0.5448], ["Ga", 0.8339, 0.0005, 0.5447], ["Ga", 0.6664, 0.1673, 0.5442], ["Ga", 0.8331, 0.5009, 0.5446], ["Ga", 0.0002, 0.8338, 0.5449], ["Ga", 1.0, 0.3333, 0.544], ["N", 0.0, 0.5, 0.5306], ["N", 0.1667, 0.8333, 0.5306], ["N", 0.0, 0.0, 0.5306], ["N", 0.1667, 0.3333, 0.5306], ["N", 0.3333, 0.6667, 0.5306], ["N", 0.3333, 0.1667, 0.5306], ["N", 0.5, 0.5, 0.5306], ["N", 0.6667, 0.8333, 0.5306], ["N", 0.5, 0.0, 0.5306], ["N", 0.6667, 0.3333, 0.5306], ["N", 0.8333, 0.6667, 0.5306], ["N", 0.8333, 0.1667, 0.5306], ["Ga", 0.0, 0.5, 0.4888], ["Ga", 0.1667, 0.8333, 0.4888], ["Ga", 0.0, 0.0, 0.4888], ["Ga", 0.1667, 0.3333, 0.4888], ["Ga", 0.3333, 0.6667, 0.4888], ["Ga", 0.3333, 0.1667, 0.4888], ["Ga", 0.5, 0.5, 0.4888], ["Ga", 0.6667, 0.8333, 0.4888], ["Ga", 0.5, 0.0, 0.4888], ["Ga", 0.6667, 0.3333, 0.4888], ["Ga", 0.8333, 0.6667, 0.4888], ["Ga", 0.8333, 0.1667, 0.4888], ["N", 0.1667, 0.6667, 0.4751], ["N", 0.3333, 1.0, 0.4751], ["N", 0.1667, 0.1667, 0.4751], ["N", 0.3333, 0.5, 0.4751], ["N", 0.5, 0.8333, 0.4751], ["N", 0.5, 0.3333, 0.4751], ["N", 0.6667, 0.6667, 0.4751], ["N", 0.8333, 1.0, 0.4751], ["N", 0.6667, 0.1667, 0.4751], ["N", 0.8333, 0.5, 0.4751], ["N", 0.0, 0.8333, 0.4751], ["N", 1.0, 0.3333, 0.4751], ["Ga", 0.1667, 0.6667, 0.4333], ["Ga", 0.3333, 1.0, 0.4333], ["Ga", 0.1667, 0.1667, 0.4333], ["Ga", 0.3333, 0.5, 0.4333], ["Ga", 0.5, 0.8333, 0.4333], ["Ga", 0.5, 0.3333, 0.4333], ["Ga", 0.6667, 0.6667, 0.4333], ["Ga", 0.8333, 1.0, 0.4333], ["Ga", 0.6667, 0.1667, 0.4333], ["Ga", 0.8333, 0.5, 0.4333], ["Ga", 0.0, 0.8333, 0.4333], ["Ga", 1.0, 0.3333, 0.4333], ["N", 0.0, 0.5, 0.4196], ["N", 0.1667, 0.8333, 0.4196], ["N", 0.0, 0.0, 0.4196], ["N", 0.1667, 0.3333, 0.4196], ["N", 0.3333, 0.6667, 0.4196], ["N", 0.3333, 0.1667, 0.4196], ["N", 0.5, 0.5, 0.4196], ["N", 0.6667, 0.8333, 0.4196], ["N", 0.5, 0.0, 0.4196], ["N", 0.6667, 0.3333, 0.4196], ["N", 0.8333, 0.6667, 0.4196], ["N", 0.8333, 0.1667, 0.4196], ["Ga", 0.0, 0.5, 0.3777], ["Ga", 0.1667, 0.8333, 0.3777], ["Ga", 0.0, 0.0, 0.3777], ["Ga", 0.1667, 0.3333, 0.3777], ["Ga", 0.3333, 0.6667, 0.3777], ["Ga", 0.3333, 0.1667, 0.3777], ["Ga", 0.5, 0.5, 0.3777], ["Ga", 0.6667, 0.8333, 0.3777], ["Ga", 0.5, 0.0, 0.3777], ["Ga", 0.6667, 0.3333, 0.3777], ["Ga", 0.8333, 0.6667, 0.3777], ["Ga", 0.8333, 0.1667, 0.3777], ["N", 0.1667, 0.6667, 0.3641], ["N", 0.3333, 1.0, 0.3641], ["N", 0.1667, 0.1667, 0.3641], ["N", 0.3333, 0.5, 0.3641], ["N", 0.5, 0.8333, 0.3641], ["N", 0.5, 0.3333, 0.3641], ["N", 0.6667, 0.6667, 0.3641], ["N", 0.8333, 1.0, 0.3641], ["N", 0.6667, 0.1667, 0.3641], ["N", 0.8333, 0.5, 0.3641], ["N", 0.0, 0.8333, 0.3641], ["N", 1.0, 0.3333, 0.3641], ["H", 0.3333, 1.0, 0.3423], ["H", 0.1667, 0.1667, 0.3423], ["H", 0.3333, 0.5, 0.3423], ["H", 0.5, 0.8333, 0.3423], ["H", 0.6667, 0.6667, 0.3423], ["H", 0.6667, 0.1667, 0.3423], ["H", 0.8333, 0.5, 0.3423], ["H", 0.0, 0.8333, 0.3423], ["H", 1.0, 0.3333, 0.3423], ["Ga", 0.9988, 0.4924, 0.0005], ["Ga", 0.1681, 0.8337, 0.9996], ["Ga", 0.9967, 0.9934, 0.0005], ["Ga", 0.1625, 0.3288, 0.002], ["Ga", 0.3319, 0.6667, 0.9997], ["Ga", 0.3285, 0.1623, 0.9995], ["Ga", 0.4964, 0.4953, 0.9991], ["Ga", 0.6678, 0.8296, 0.999], ["Ga", 0.4992, 0.999, 0.0016], ["Ga", 0.6635, 0.3283, 0.9997], ["Ga", 0.8333, 0.6609, 0.0007], ["Ga", 0.8331, 0.1637, 0.9997], ["N", 0.1653, 0.6653, 0.013], ["N", 0.3321, 0.9996, 0.0142], ["N", 0.1633, 0.1604, 0.0141], ["N", 0.3311, 0.4989, 0.0135], ["N", 0.5026, 0.8314, 0.0135], ["N", 0.4965, 0.3291, 0.0129], ["N", 0.6656, 0.6626, 0.0131], ["N", 0.8311, 0.9947, 0.0132], ["N", 0.6669, 0.1653, 0.014], ["N", 0.8306, 0.4941, 0.0139], ["N", 0.0, 0.8281, 0.0138], ["N", 0.9965, 0.3277, 0.0153], ["Ga", 0.1665, 0.6666, 0.0551], ["Ga", 0.333, 0.0003, 0.0556], ["Ga", 0.1664, 0.1656, 0.0556], ["Ga", 0.3333, 0.5003, 0.0553], ["Ga", 0.5008, 0.8331, 0.0553], ["Ga", 0.4996, 0.3328, 0.055], ["Ga", 0.6665, 0.6663, 0.0551], ["Ga", 0.8328, 0.9994, 0.0552], ["Ga", 0.6673, 0.167, 0.0554], ["Ga", 0.8329, 0.499, 0.0554], ["Ga", 0.0003, 0.8325, 0.0555], ["Ga", 0.9991, 0.3324, 0.056], ["N", 0.0, 0.5, 0.0692], ["N", 0.1667, 0.8333, 0.0692], ["N", 0.0, 0.0, 0.0692], ["N", 0.1667, 0.3333, 0.0692], ["N", 0.3333, 0.6667, 0.0692], ["N", 0.3333, 0.1667, 0.0692], ["N", 0.5, 0.5, 0.0692], ["N", 0.6667, 0.8333, 0.0692], ["N", 0.5, 0.0, 0.0692], ["N", 0.6667, 0.3333, 0.0692], ["N", 0.8333, 0.6667, 0.0692], ["N", 0.8333, 0.1667, 0.0692], ["Ga", 0.0, 0.5, 0.1111], ["Ga", 0.1667, 0.8333, 0.1111], ["Ga", 0.0, 0.0, 0.1111], ["Ga", 0.1667, 0.3333, 0.1111], ["Ga", 0.3333, 0.6667, 0.1111], ["Ga", 0.3333, 0.1667, 0.1111], ["Ga", 0.5, 0.5, 0.1111], ["Ga", 0.6667, 0.8333, 0.1111], ["Ga", 0.5, 0.0, 0.1111], ["Ga", 0.6667, 0.3333, 0.1111], ["Ga", 0.8333, 0.6667, 0.1111], ["Ga", 0.8333, 0.1667, 0.1111], ["N", 0.1667, 0.6667, 0.1247], ["N", 0.3333, 1.0, 0.1247], ["N", 0.1667, 0.1667, 0.1247], ["N", 0.3333, 0.5, 0.1247], ["N", 0.5, 0.8333, 0.1247], ["N", 0.5, 0.3333, 0.1247], ["N", 0.6667, 0.6667, 0.1247], ["N", 0.8333, 1.0, 0.1247], ["N", 0.6667, 0.1667, 0.1247], ["N", 0.8333, 0.5, 0.1247], ["N", 0.0, 0.8333, 0.1247], ["N", 1.0, 0.3333, 0.1247], ["Ga", 0.1667, 0.6667, 0.1666], ["Ga", 0.3333, 1.0, 0.1666], ["Ga", 0.1667, 0.1667, 0.1666], ["Ga", 0.3333, 0.5, 0.1666], ["Ga", 0.5, 0.8333, 0.1666], ["Ga", 0.5, 0.3333, 0.1666], ["Ga", 0.6667, 0.6667, 0.1666], ["Ga", 0.8333, 1.0, 0.1666], ["Ga", 0.6667, 0.1667, 0.1666], ["Ga", 0.8333, 0.5, 0.1666], ["Ga", 0.0, 0.8333, 0.1666], ["Ga", 1.0, 0.3333, 0.1666], ["N", 0.0, 0.5, 0.1803], ["N", 0.1667, 0.8333, 0.1803], ["N", 0.0, 0.0, 0.1803], ["N", 0.1667, 0.3333, 0.1803], ["N", 0.3333, 0.6667, 0.1803], ["N", 0.3333, 0.1667, 0.1803], ["N", 0.5, 0.5, 0.1803], ["N", 0.6667, 0.8333, 0.1803], ["N", 0.5, 0.0, 0.1803], ["N", 0.6667, 0.3333, 0.1803], ["N", 0.8333, 0.6667, 0.1803], ["N", 0.8333, 0.1667, 0.1803], ["Ga", 0.0, 0.5, 0.2221], ["Ga", 0.1667, 0.8333, 0.2221], ["Ga", 0.0, 0.0, 0.2221], ["Ga", 0.1667, 0.3333, 0.2221], ["Ga", 0.3333, 0.6667, 0.2221], ["Ga", 0.3333, 0.1667, 0.2221], ["Ga", 0.5, 0.5, 0.2221], ["Ga", 0.6667, 0.8333, 0.2221], ["Ga", 0.5, 0.0, 0.2221], ["Ga", 0.6667, 0.3333, 0.2221], ["Ga", 0.8333, 0.6667, 0.2221], ["Ga", 0.8333, 0.1667, 0.2221], ["N", 0.1667, 0.6667, 0.2358], ["N", 0.3333, 1.0, 0.2358], ["N", 0.1667, 0.1667, 0.2358], ["N", 0.3333, 0.5, 0.2358], ["N", 0.5, 0.8333, 0.2358], ["N", 0.5, 0.3333, 0.2358], ["N", 0.6667, 0.6667, 0.2358], ["N", 0.8333, 1.0, 0.2358], ["N", 0.6667, 0.1667, 0.2358], ["N", 0.8333, 0.5, 0.2358], ["N", 0.0, 0.8333, 0.2358], ["N", 1.0, 0.3333, 0.2358], ["H", 0.3333, 1.0, 0.2576], ["H", 0.1667, 0.1667, 0.2576], ["H", 0.3333, 0.5, 0.2576], ["H", 0.5, 0.8333, 0.2576], ["H", 0.6667, 0.6667, 0.2576], ["H", 0.6667, 0.1667, 0.2576], ["H", 0.8333, 0.5, 0.2576], ["H", 0.0, 0.8333, 0.2576], ["H", 1.0, 0.3333, 0.2576], ["O", 0.9814, 0.9532, 0.9616], ["O", 0.8465, 0.6861, 0.6421], ["Sc", 0.601, 0.6594, 0.8734], ["O", 0.3998, 0.215, 0.857], ["N", 0.827, 0.8694, 0.6898], ["Sc", 0.3282, 0.1286, 0.7117], ["Nb", 0.998, 0.0838, 0.831], ["O", 0.3553, 0.3474, 0.9015], ["N", 0.1925, 0.644, 0.7388], ["O", 0.9702, 0.7133, 0.8558], ["Sc", 0.834, 0.7807, 0.9349], ["N", 0.54, 0.7082, 0.6975], ["O", 0.4286, 0.5313, 0.8506], ["N", 0.2768, 0.0431, 0.9027], ["Sc", 0.8453, 0.031, 0.661], ["Sc", 0.4595, 0.317, 0.9342], ["Nb", 0.1114, 0.3875, 0.8201], ["Nb", 0.7089, 0.8833, 0.7161], ["O", 0.1283, 0.2994, 0.9642], ["O", 0.8043, 0.1626, 0.6381], ["O", 0.0465, 0.5374, 0.6883], ["O", 0.8206, 0.1501, 0.9608], ["O", 0.0938, 0.0115, 0.8545], ["O", 0.3089, 0.1646, 0.9591], ["O", 0.5961, 0.3024, 0.8075], ["N", 0.3842, 0.0136, 0.7898], ["Nb", 0.5253, 0.353, 0.6638], ["N", 0.6164, 0.4037, 0.7494], ["Sc", 0.656, 0.1449, 0.9373], ["N", 0.8293, 0.3097, 0.7406], ["O", 0.8223, 0.9344, 0.8165], ["N", 0.5184, 0.19, 0.6869], ["Sc", 0.6751, 0.679, 0.6653], ["O", 0.6863, 0.7477, 0.749], ["Nb", 0.1704, 0.2049, 0.6641], ["N", 0.1456, 0.8431, 0.6416], ["O", 0.7301, 0.628, 0.9022], ["O", 0.5721, 0.2507, 0.9075], ["O", 0.6639, 0.8348, 0.64], ["Sc", 0.8977, 0.2088, 0.7693], ["O", 0.3966, 0.5165, 0.7427], ["Nb", 0.8195, 0.5648, 0.8705], ["O", 0.5248, 0.848, 0.819], ["Sc", 0.4764, 0.3927, 0.8332], ["Nb", 0.1815, 0.5164, 0.6579], ["Nb", 0.4868, 0.6499, 0.9425], ["N", 0.3572, 0.6996, 0.9586], ["O", 0.2502, 0.9204, 0.7267], ["N", 0.5817, 0.0916, 0.8485], ["O", 0.4517, 0.6359, 0.9035], ["Sc", 0.8434, 0.4816, 0.9419], ["N", 0.523, 0.1338, 0.741], ["O", 0.3372, 0.669, 0.6383], ["Sc", 0.4979, 0.8328, 0.664], ["Sc", 0.1348, 0.8445, 0.8807], ["O", 0.1269, 0.4938, 0.8539], ["O", 0.3074, 0.9058, 0.8542], ["O", 0.528, 0.5127, 0.6402], ["O", 0.942, 0.3597, 0.8028], ["Nb", 0.0098, 0.256, 0.9331], ["O", 0.7972, 0.0169, 0.7485], ["N", 0.081, 0.1332, 0.9138], ["O", 0.6552, 0.3221, 0.9593], ["O", 0.7158, 0.0937, 0.796], ["Nb", 0.029, 0.8703, 0.6635], ["Sc", 0.5946, 0.5632, 0.73], ["Nb", 0.438, 0.9552, 0.8251], ["Sc", 0.2753, 0.4796, 0.8804], ["O", 0.0119, 0.5073, 0.6377], ["N", 0.4968, 0.9727, 0.9092], ["N", 0.661, 0.4973, 0.6898], ["N", 0.1726, 0.3586, 0.6393], ["O", 0.2016, 0.8667, 0.96], ["N", 0.1746, 0.283, 0.8519], ["Sc", 0.6758, 0.897, 0.7812], ["Sc", 0.7437, 0.2616, 0.8207], ["O", 0.8355, 0.6432, 0.961], ["O", 0.8149, 0.4029, 0.8538], ["N", 0.48, 0.4912, 0.9583], ["N", 0.1113, 0.4059, 0.9098], ["O", 0.983, 0.7228, 0.6942], ["O", 0.2441, 0.4851, 0.7946], ["Nb", 0.681, 0.3074, 0.7229], ["O", 0.6673, 0.7962, 0.9571], ["N", 0.6619, 0.3352, 0.6405], ["O", 0.398, 0.347, 0.7938], ["O", 0.3089, 0.1998, 0.7497], ["Nb", 0.2314, 0.1873, 0.8768], ["N", 0.666, 0.011, 0.6878], ["Sc", 0.2408, 0.3323, 0.7658], ["O", 0.1546, 0.0331, 0.6869], ["Nb", 0.1407, 0.0256, 0.9336], ["O", 0.8939, 0.1648, 0.8489], ["O", 0.22, 0.7569, 0.907], ["O", 0.7025, 0.859, 0.8745], ["Nb", 0.3761, 0.6625, 0.7266], ["O", 0.0129, 0.8482, 0.9138], ["O", 0.4942, 0.0051, 0.9627], ["Nb", 0.4835, 0.2543, 0.7736], ["Sc", 0.8698, 0.5198, 0.6668], ["O", 0.2337, 0.4842, 0.6932], ["O", 0.012, 0.1981, 0.684], ["O", 0.6669, 0.5441, 0.8479], ["Nb", 0.4023, 0.9504, 0.753], ["O", 0.3257, 0.7662, 0.6909], ["N", 0.019, 0.0305, 0.6408], ["O", 0.3335, 0.2164, 0.6384], ["O", 0.8044, 0.3237, 0.6861], ["Nb", 0.3365, 0.8459, 0.9371], ["Sc", 0.9519, 0.3838, 0.8823], ["Nb", 0.1556, 0.7274, 0.7088], ["O", 0.0726, 0.2996, 0.7437], ["Nb", 0.6487, 0.155, 0.6647], ["O", 0.3364, 0.2949, 0.6887], ["Nb", 0.4653, 0.088, 0.8848], ["Sc", 0.9968, 0.3479, 0.7107], ["N", 0.0693, 0.1978, 0.7985], ["Sc", 0.7031, 0.9784, 0.846], ["O", 0.9815, 0.4657, 0.9622], ["O", 0.9127, 0.5265, 0.9019], ["O", 0.8361, 0.2535, 0.9134], ["O", 0.5109, 0.9999, 0.6397], ["N", 0.4903, 0.8341, 0.7491]]}, "definitions": "The barrier for holes is the channel's valence edge less the insulator's, and that for electrons is the insulator's conduction edge less the channel's. By our own rule, the glass's valence edge passes over one filled level for every 20 anions, which in oxides usually puts it 0.2 to 0.7 eV under the highest, and with nitrogen can put it further. Its conduction edge passes over up to as many empty levels that are spread over fewer than ten atoms.", "notes_on_the_results": {"known_limit": "Against 12 measured cases on GaN and SiC, ten of this method's conduction edges were within about 0.8 eV, as often high as low. MgO's was about 3 eV too low, and that of an oxide of Al and Ti 1.5 eV too high. So a change in the barrier for electrons between insulators was no better than predicting none. "}, "run_times": ["r²SCAN and HSE06 on the channel's crystal (4 atoms): 11 s on 16 vCPUs (Intel Xeon).", "melt, quench and vibrations of the glass with PET-MAD, 6 runs (104 atoms): 2,026 to 2,110 s each on 4 vCPUs (AMD EPYC).", "r²SCAN relaxation of the glass in the DFT code, 6 runs (104 atoms): 178 to 397 s each on 16 vCPUs (AMD EPYC, Intel Xeon).", "levels of the glass in the DFT code, once with HSE06 and twice with dielectric-dependent PBE0, 6 runs (104 atoms): 234 to 403 s each on 16 vCPUs (AMD EPYC, Intel Xeon).", "melt and quench of the insulator on the channel with PET-MAD, 10 runs (291 atoms): 826 to 1,740 s each on 16 vCPUs (AMD EPYC, Intel Xeon).", "r²SCAN relaxation of the stack in the DFT code, 10 runs (381 atoms): 379 to 736 s each on 16 vCPUs (AMD EPYC, Intel Xeon)."]}